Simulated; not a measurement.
{"formula": "K2GeSeS2", "space_group": "P-1", "property": "refractive index and optical absorption", "method": {"name": "r²SCAN+rVV10 by independent particles, moved to HSE06's gap, without excitons, local fields, phonons or spin–orbit coupling", "program": "dft", "known_error": "In our tests on 54 crystals with direct gaps over 1.2 eV, it missed the refractive index measured below the gap by 3% on average, while Abbe numbers were about a quarter too high, and absorption near the edge was often only half the measured."}, "notes": ["The onsets share the error of HSE06's gap. In our tests on 150 semiconductors to which it gave 1 to 4 eV, HSE06 missed the measured gap by 0.3 eV on average, and was up to about 1 eV too narrow in ionic ones.", "Coordinates of k are in the reciprocal axes of the conventional cell.", "The remaining notes are on the crystal's structure and ground state.", "The gap in r²SCAN+rVV10 is typically 20 to 30% too narrow, by our tests."], "structure": {"cell": {"a": 6.68, "b": 7.276, "c": 8.187, "alpha": 74.66, "beta": 71.65, "gamma": 67.2}, "sites": [["K", "2i", 0.0938, 0.1881, 0.1327], ["K", "2i", 0.3631, 0.5442, 0.301], ["Ge", "2i", 0.365, 0.0553, 0.6854], ["Se", "2i", 0.1549, 0.3838, 0.7194], ["S", "2i", 0.2847, 0.9527, 0.4766], ["S", "2i", 0.3751, 0.8242, 0.914]], "relaxed_in": "r²SCAN+rVV10", "starting_structure": "a calculated one from the Open Quantum Materials Database"}, "values": {"refractive_index_at_long_wavelengths": 2.01, "electronic_permittivity": 4.02, "refractive_index_at_589_nm": 2.08, "refractive_index_at_589_nm_by_polarisation": {"at 12° from a": 1.98, "at 32° from c": 2.1, "at 32° from b": 2.16}, "birefringence_at_long_wavelengths": 0.157, "birefringence_at_589_nm": 0.184, "abbe_number": 17, "onset_of_direct_absorption_at_1_per_μm_eV": 3.5, "onset_above_band_gap_eV": 0.24, "onset_of_direct_absorption_at_10_per_μm_eV": 4.11, "direct_absorption_at_589_nm_per_μm": 0, "efficiency_of_an_ideal_solar_cell_0.5_μm_thick_by_direct_absorption_percent": 1.6}, "ground_state": {"method": "r²SCAN+rVV10", "program": "dft", "energy_above_hull_meV_per_atom": 2, "magnetic_order": "none"}, "notes_on_the_results": {"notes": ["Every transition is moved up by 0.72 eV, which makes the least direct gap 3.26 eV, as in HSE06. That is also its band gap.", "The transition across r²SCAN+rVV10's least direct gap, at the zone-boundary point k = (0, 0.5, 0), is weak: its Kane energy 2|p|²/m is 0.08 eV, as a mean over polarisations. The first transition at that point whose mean Kane energy is 1 eV or more lies 1.43 eV higher.", "Some polarisation reaches 1 per μm at 3.30 eV, and at 3.60 eV all of them do, a spread of 0.30 eV. The first polarisation lies at 56° from b and the last at 13° from a, 52° apart.", "Up to 10 eV, the mean ε₂, smoothed by 0.1 eV, has peaks of 3.9 at 5.1 eV, 5.6 at 6.7 eV, 8.0 at 7.5 eV and 6.4 at 8.5 eV."]}, "run_times": {"this_property": ["HSE06 single point with band energies (12 atoms, 36 k-points, bands at 8 k-points): 30 s on 16 vCPUs (Intel Xeon).", "r²SCAN+rVV10 single point with independent-particle optics (12 atoms, 48 k-points, 24-point k-mesh for the optics, 121 bands, k·p interpolation between the k-points): 75 s on 4 vCPUs (Intel Xeon).", "r²SCAN+rVV10 single point with independent-particle optics (12 atoms, 48 k-points, 1 k-point for the optics, 27 empty bands): 27 s on 16 vCPUs (Intel Xeon).", "Together these used 20 vCPU-minutes."]}}